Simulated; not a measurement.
{"formula": "BaIr2Sn2", "space_group": "I4/mmm", "property": "orbital make-up of the electronic states", "method": {"name": "r²SCAN, with Löwdin's projections of the states", "program": "our DFT code", "known_error": "In our tests on 61 crystals, our DFT code and VASP agreed within 0.05 eV on a centre and 1 point on a share nine times in ten, but another choice of orbitals often changes a share by 10 to 60% of itself, and typically moves a centre by 0.1 eV, or by 0.3 for an early metal's d and 0.7 for a metal's p."}, "notes": ["Our DFT code projects the states on free atoms' orbitals, made orthogonal by Löwdin's method, and our own script averages over energy, so counts and shares are approximate.", "A shell's centre is the mean energy of the middle 80% of its filled states, over all its element's atoms, and its marks are the means around their 10% and 90% points. Its count includes its share of the bonds, so a formally empty shell has one too.", "Energies are from the Fermi level, and states are counted down to −12 eV, or −17 for Ba 5p, Sn 5s and Sn 5p. A shell may have gaps between its marks, so its centre is a mean and needn't be a level. Weight in a distant band can pull a mark far out, and the centre too.", "Densities of states are of both spins, and are converged to about 5%, except beside narrow peaks and in dips. Those at the Fermi level are averaged over about 0.1 eV, so beside a steep edge they take in its tail.", "The rest of the states lies in shells that aren't named, such as most elements' outer s, or in no orbital, as between the atoms. Most metals' empty p shells aren't projected on, so their neighbours' counts and shares take in part of that weight.", "The empty d shell of Ba is projected on for the shares, and not for the counts.", "The d shell of Ba is wide enough to take in part of the neighbours' states, so its weight at the Fermi level can be too high.", "These states are calculated without spin–orbit coupling, which would split Ba 5p, Ir 5d and Sn 5p."], "caution": "The crystal's structure or ground state is in some doubt; see the notes after the results.", "structure": {"cell": {"a": 4.471, "c": 12.03}, "sites": [["Ba", "2a", 0, 0, 0], ["Ir", "4d", 0, 0.5, 0.25], ["Sn", "4e", 0, 0, 0.3636]], "relaxed_in": "r²SCAN", "starting_structure": "a calculated one from the Alexandria database"}, "values": {"filled_shells": {"Ba 5p": {"electrons_per_atom": 6.0, "centre_eV": -13.78, "lower_mark_eV": -14.0, "upper_mark_eV": -13.0}, "Ir 5d": {"electrons_per_atom": 8.2, "centre_eV": -2.67, "lower_mark_eV": -4.6, "upper_mark_eV": -1.3}, "Sn 5s": {"electrons_per_atom": 1.5, "centre_eV": -7.94, "lower_mark_eV": -9.4, "upper_mark_eV": -2.7}, "Sn 5p": {"electrons_per_atom": 2.9, "centre_eV": -3.39, "lower_mark_eV": -6.2, "upper_mark_eV": -1.0}}, "states_at_the_fermi_level_per_eV_per_atom": 0.27, "mean_states_per_eV_per_atom_in_ranges_from_the_fermi_level": {"−1.5 to 0 eV": 0.5, "−0.3 to 0 eV": 0.25, "0 to 0.3 eV": 0.35, "0 to 1.5 eV": 0.6}, "shares_at_the_fermi_level_percent": {"Ir 5d": 37, "Sn 5p": 29, "Ba 5d": 17, "Sn 5s": 5, "the rest": 12}, "states_at_the_fermi_level_per_eV_per_atom_of_its_element": {"Ba 5d": 0.22, "Ir 5d": 0.25, "Sn 5s": 0.035, "Sn 5p": 0.19}}, "ground_state": {"method": "r²SCAN", "program": "our DFT code", "energy_above_hull_meV_per_atom": 27, "magnetic_order": "none"}, "notes_on_the_results": {"notes": ["Within 1.5 eV of the Fermi level the density of states, per eV and atom and averaged over about 0.1 eV, is highest (1.25) at the lower end of that range. Within 1.5 eV of the Fermi level it is lowest (0.25) at −0.15 eV.", "The remaining notes are on the crystal's structure and ground state.", "Another structure of this formula, one from OQMD in space group P4/nmm, lies 13 meV per atom below the crystal."]}, "run_times": {"this_property": ["Our DFT code, r²SCAN single point with density of states, 2 runs (5 atoms, 9×9×9 k-mesh, 16×16×16 k-mesh for the density of states): 17 to 19 s each on 16 vCPUs.", "Of these, the runs added for the analysis of the shells (methods run: r²SCAN) used 4.5 vCPU-minutes.", "Of these, the runs added for the analysis of the Fermi level (methods run: r²SCAN) used 5.1 vCPU-minutes.", "A calculation may also rest on runs that weren't added for it."]}}